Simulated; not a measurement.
{"formula": "CeUO4", "space_group": "R-3m", "property": "orbital make-up of the electronic states", "method": {"name": "r²SCAN+U (U = 1 eV on Ce and 1 eV on uranium), with Löwdin's projections of the states", "program": "dft", "known_error": "We haven't tested it with a U on an f shell, and without a U another choice of orbitals often changes a share by 10 to 60% of itself, and typically moves a centre by 0.1 eV, or by 0.3 for an early metal's d and 0.7 for a metal's p."}, "notes": ["The DFT code projects the states on free atoms' orbitals, made orthogonal by Löwdin's method, and our own script averages over energy, so counts and shares are approximate.", "A shell's centre is the mean energy of the middle 80% of its filled states, over all its element's atoms, and its marks are the means around their 10% and 90% points. Its count includes its share of the bonds, so a formally empty shell has one too.", "What a shell has below the lowest energy that is counted, as in the 2s bands of N, O and F, is left out, so its count can be short.", "Energies are from the valence-band top, and states are counted down to −12 eV. A shell may have gaps between its marks, so its centre is a mean and needn't be a level. Weight in a distant band can pull a mark far out, and the centre too.", "The U lowers the filled states of the shell that it acts on and raises the empty ones, so these figures depend on its size.", "In reality the 5f states of U are much changed by spin–orbit coupling and by correlation, which are left out, so their figures are only a rough guide.", "The shares of the highest filled and the lowest empty state are means over any states that are degenerate with them. Those within 0.3 eV can differ, since a flatter band nearby can outweigh that state.", "The rest of the states lies in shells that aren't named, such as most elements' outer s, or in no orbital, as between the atoms. Most metals' empty p shells aren't projected on, so their neighbours' counts and shares take in part of that weight.", "The d shells of Ce and U are wide enough to take in part of the neighbours' states, so their weight in the filled states can be too high.", "These states are calculated without spin–orbit coupling, which would split Ce 4f, and could mix or swap the make-up of the band edges.", "The remaining notes are on the crystal's structure and ground state.", "The ground state's moments on uranium are the spins alone, without the orbital moments that spin–orbit coupling brings. The real moments on uranium, and their order, may be quite different, or they may vanish.", "The ground state's two gaps alone don't show whether spin–orbit coupling has inverted the bands.", "In our tests on UO₂, CeO₂ and CeF₃, the gap in r²SCAN+U was about 1 to 3 eV too narrow (against the measured gaps in Chen and Kaltsoyannis, J. Phys. Chem. C 126, 11426, 2022; Lukens et al., Chemical Science, 2023; and Itoh et al., Journal of Luminescence, 2009).", "With spin–orbit coupling a gap in r²SCAN+U is usually too narrow, unless the bands are inverted, so it needn't be nearer the real one than the gap without.", "r²SCAN+U can choose the wrong magnetic order, or give one to a crystal that really has none."], "caution": "The crystal's structure or ground state is in some doubt; see the notes after the results.", "structure": {"cell": {"a": 3.92, "c": 18.588}, "sites": [["Ce", "3a", 0, 0, 0], ["U", "3b", 0, 0, 0.5], ["O", "6c", 0, 0, 0.1334], ["O", "6c", 0, 0, 0.3841]], "relaxed_in": "r²SCAN+U (U = 1 eV on Ce and 1 eV on uranium)", "starting_structure": "a calculated one from the Alexandria database"}, "values": {"filled_shells": {"Ce 5d": {"electrons_per_atom": 1.1, "centre_eV": -5.21, "lower_mark_eV": -6.3, "upper_mark_eV": -3.8}, "Ce 4f": {"electrons_per_atom": 1.1, "centre_eV": -0.69, "lower_mark_eV": -4.1, "upper_mark_eV": 0.0}, "U 6d": {"electrons_per_atom": 1.5, "centre_eV": -5.7, "lower_mark_eV": -6.6, "upper_mark_eV": -4.1}, "U 5f": {"electrons_per_atom": 2.5, "centre_eV": -3.08, "lower_mark_eV": -5.1, "upper_mark_eV": -1.1}, "O 2p": {"electrons_per_atom": 4.7, "centre_eV": -4.54, "lower_mark_eV": -6.1, "upper_mark_eV": -3.2}}, "shares_within_0.3_eV_of_the_valence_band_top_percent": {"Ce 4f": 88, "U 5f": 9, "O 2p": 1, "Ce 5d": 1}, "shares_within_0.3_eV_of_the_conduction_band_bottom_percent": {"U 5f": 85, "O 2p": 7, "Ce 4f": 3, "Ce 5d": 2, "the rest": 1}, "shares_of_the_highest_filled_state_percent": {"Ce 4f": 95, "O 2p": 4, "U 6d": 1, "the rest": 1}, "shares_of_the_lowest_empty_state_percent": {"U 5f": 76, "O 2p": 13, "Ce 5d": 9, "the rest": 2}}, "ground_state": {"method": "r²SCAN+U", "program": "dft", "energy_above_hull_meV_per_atom": 0, "magnetic_order": "antiferromagnetic"}, "notes_on_the_results": {"notes": ["The remaining notes are on the crystal's structure and ground state.", "An order of the f orbitals strains the crystal by up to 1.8% and shifts atoms by up to 0.02 Å, which is averaged out in the structure that is given.", "The electrons with a U may settle in several states, and this is the lowest that a search found in this cell. An order of f orbitals can distort a crystal far more here than it really does."]}, "run_times": {"this_property": ["r²SCAN+U single point with density of states (12 atoms, 200 k-points, 1,134-point k-mesh for the density of states, spin-polarised): 1.9 min on 16 vCPUs (Intel Xeon)."]}}